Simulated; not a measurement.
{"material": "amorphous La₀.₈Ga₀.₂O₁.₅ on GaN", "family": "amorphous insulators on GaN and silicon carbide", "design": {"channel": "GaN", "host": "La", "guest": "Ga", "share": 0.2, "nitrogen": 0}, "what": "one cell of amorphous La₀.₈Ga₀.₂O₁.₅", "formula": "Ga8La32O60", "method": "Quenched from the melt with the learned potential PET-MAD, which also gave the vibrations, and relaxed with its cell in r²SCAN (our DFT code). The gap with vibrations is from one snapshot, so its difference from the gap at rest is noisy. A gap is at Γ. It passes over one filled level for every 20 anions, and up to as many empty ones that are spread over fewer than ten atoms. The optical permittivity is from r²SCAN in VASP.", "check_against_measurements": {"summary": "Barriers for holes were compared with 18 photoemission values from three groups, mostly of simple oxides on GaN. A change of insulator within one group's values was 0.63 eV off, against 1.03 eV for predicting no change, but among the metal oxides alone it was hardly better than predicting no change. Barriers for electrons failed the same check (1.6 eV off, no better than no change), and oxynitrides, the interface's own dipole and the other properties are unchecked.", "properties": {"barrier for holes": {"bar": "missed, with an error in a change of 0.63 eV, where 0.5 was allowed and predicting no change gives 1.03", "least_change_taken_as_resolved": "0.65 eV"}}, "failed": {"barrier for electrons": "an error in a change of 1.63 eV, against a bar of 0.50 and 1.60 for predicting no change"}}, "known_limit": "Against 12 measured cases on GaN and SiC, ten of this method's conduction edges were within about 0.8 eV, as often high as low. MgO's was about 3 eV too low, and that of an oxide of Al and Ti 1.5 eV too high. So a change in the barrier for electrons between insulators was no better than predicting none.", "caveats": ["By our own rule, a cell is partly crystallised if its cations' strongest Bragg peak is over half a perfect crystal's. Glassy ones have 0.15 to 0.4 of it, and some lie between.", "The hybrid's gaps of these glasses can miss those of real films by about 2 eV either way. Silica's is 9.9 eV against a measured 8.9 (Afanas'ev and Stesmans, 2000), and MgO's barriers on GaN are 2.3 eV for holes and 0.1 for electrons, against a measured 1.2 and 2.8 (Supardan and colleagues, 2019)."], "quench_ps": 14.4, "partly_crystallised": false, "density_g_cm3": 5.825, "optical_permittivity_zz": 3.891, "gap_ev": {"r2scan": 3.751, "hse06": 4.729, "dielectric_dependent_pbe0": 5.525, "dielectric_dependent_pbe0_with_vibrations": 5.209}, "cations": {"Ga": {"anions_around": 4.125, "median_bond_angstrom": 1.856}, "La": {"anions_around": 6.438, "median_bond_angstrom": 2.478}}, "largest_force_left_ev_angstrom": 0.044, "structure_from_learned_potential": {"lattice_angstrom": [[11.924, 0.0, 0.0], [0.0, 11.924, 0.0], [0.0, 0.0, 11.924]], "sites_fractional": [["O", 0.0851, 0.9863, 0.1848], ["La", 0.6951, 0.1665, 0.0431], ["La", 0.398, 0.0968, 0.9918], ["La", 0.2971, 0.5804, 0.9256], ["O", 0.6826, 0.2519, 0.7297], ["O", 0.3358, 0.7314, 0.6951], ["O", 0.8103, 0.0136, 0.9604], ["La", 0.9165, 0.9164, 0.1108], ["Ga", 0.4356, 0.1977, 0.2498], ["La", 0.4854, 0.7867, 0.0671], ["O", 0.8281, 0.545, 0.0443], ["O", 0.6834, 0.835, 0.8294], ["La", 0.0588, 0.5951, 0.2814], ["La", 0.1866, 0.3434, 0.8077], ["O", 0.1361, 0.2277, 0.2862], ["O", 0.0584, 0.4801, 0.1109], ["O", 0.3316, 0.905, 0.9504], ["O", 0.5318, 0.2506, 0.9805], ["La", 0.2362, 0.3509, 0.4568], ["O", 0.5603, 0.9867, 0.9525], ["La", 0.2247, 0.0431, 0.3101], ["Ga", 0.4459, 0.6264, 0.7338], ["O", 0.0589, 0.3022, 0.491], ["O", 0.8528, 0.2721, 0.9696], ["O", 0.8299, 0.7715, 0.9832], ["La", 0.208, 0.3364, 0.1304], ["O", 0.2395, 0.4825, 0.2938], ["La", 0.186, 0.8671, 0.8097], ["O", 0.468, 0.3482, 0.2509], ["La", 0.7726, 0.6863, 0.172], ["O", 0.823, 0.0915, 0.1941], ["O", 0.1364, 0.2507, 0.9709], ["La", 0.6774, 0.9889, 0.2933], ["O", 0.8758, 0.4598, 0.5506], ["O", 0.1676, 0.7223, 0.9524], ["O", 0.1194, 0.5221, 0.8265], ["O", 0.8666, 0.1847, 0.5188], ["La", 0.6563, 0.7756, 0.5457], ["O", 0.86, 0.3185, 0.3326], ["O", 0.6644, 0.4809, 0.4159], ["O", 0.8366, 0.8609, 0.3014], ["La", 0.5321, 0.4365, 0.0819], ["La", 0.4894, 0.8759, 0.7875], ["O", 0.0044, 0.7298, 0.1438], ["La", 0.8843, 0.8734, 0.7904], ["O", 0.3395, 0.41, 0.9997], ["Ga", 0.4103, 0.8272, 0.3404], ["O", 0.1483, 0.0663, 0.777], ["O", 0.8188, 0.683, 0.5035], ["Ga", 0.2842, 0.1184, 0.7239], ["O", 0.0637, 0.6873, 0.4711], ["O", 0.6096, 0.6316, 0.0814], ["La", 0.8249, 0.368, 0.8003], ["O", 0.0372, 0.7792, 0.7001], ["O", 0.3696, 0.1645, 0.3885], ["O", 0.8696, 0.5709, 0.7973], ["O", 0.3582, 0.2031, 0.8276], ["O", 0.5818, 0.9454, 0.6316], ["O", 0.1985, 0.5147, 0.5568], ["La", 0.9468, 0.8422, 0.4645], ["O", 0.6294, 0.1173, 0.4498], ["O", 0.5618, 0.1217, 0.2013], ["O", 0.0333, 0.9234, 0.9308], ["O", 0.6406, 0.4466, 0.8864], ["O", 0.3934, 0.486, 0.7613], ["La", 0.7334, 0.0884, 0.6262], ["La", 0.6492, 0.3097, 0.3492], ["La", 0.9955, 0.1291, 0.9086], ["La", 0.4541, 0.0293, 0.5132], ["O", 0.5832, 0.6684, 0.6861], ["Ga", 0.9093, 0.3302, 0.4804], ["La", 0.8768, 0.3905, 0.1379], ["O", 0.9051, 0.0593, 0.7379], ["Ga", 0.7991, 0.5453, 0.4381], ["O", 0.2409, 0.2256, 0.6208], ["La", 0.043, 0.1381, 0.6136], ["O", 0.4701, 0.6877, 0.8865], ["O", 0.2078, 0.7206, 0.2772], ["Ga", 0.3194, 0.6098, 0.2576], ["La", 0.2534, 0.6948, 0.511], ["O", 0.3578, 0.9911, 0.6889], ["La", 0.993, 0.62, 0.9648], ["O", 0.8092, 0.8983, 0.5887], ["O", 0.0054, 0.2824, 0.7605], ["O", 0.6886, 0.3409, 0.1572], ["O", 0.3187, 0.1554, 0.1563], ["O", 0.5483, 0.875, 0.3963], ["O", 0.4085, 0.6733, 0.3703], ["La", 0.5155, 0.3281, 0.8008], ["O", 0.3638, 0.634, 0.1133], ["O", 0.3742, 0.8865, 0.2024], ["O", 0.8648, 0.5577, 0.2948], ["La", 0.694, 0.6323, 0.8841], ["La", 0.1897, 0.8277, 0.1105], ["Ga", 0.6991, 0.9056, 0.9688], ["O", 0.3152, 0.9006, 0.4401], ["La", 0.965, 0.1451, 0.3192], ["O", 0.0578, 0.0217, 0.444], ["O", 0.6688, 0.8689, 0.1215], ["La", 0.0153, 0.5838, 0.6489]]}, "structure_after_r2scan": {"lattice_angstrom": [[12.209, 0.048, 0.058], [0.048, 11.736, -0.005], [0.058, -0.005, 11.863]], "sites_fractional": [["O", 0.0791, 0.9943, 0.1946], ["La", 0.6942, 0.1686, 0.0307], ["La", 0.404, 0.093, 0.0031], ["La", 0.2976, 0.5805, 0.9296], ["O", 0.6804, 0.233, 0.7296], ["O", 0.3345, 0.7315, 0.7047], ["O", 0.8091, 0.0092, 0.953], ["La", 0.9167, 0.9185, 0.1093], ["Ga", 0.4317, 0.2013, 0.2534], ["La", 0.4921, 0.7791, 0.0684], ["O", 0.8323, 0.5384, 0.0348], ["O", 0.6844, 0.8276, 0.8286], ["La", 0.0556, 0.5959, 0.2817], ["La", 0.1896, 0.3314, 0.8332], ["O", 0.1291, 0.2305, 0.3191], ["O", 0.0549, 0.4789, 0.1131], ["O", 0.3297, 0.9082, 0.952], ["O", 0.5263, 0.2552, 0.9783], ["La", 0.2349, 0.3574, 0.464], ["O", 0.5619, 0.975, 0.9585], ["La", 0.2146, 0.0535, 0.3281], ["Ga", 0.446, 0.6248, 0.736], ["O", 0.0558, 0.3566, 0.5227], ["O", 0.8465, 0.2681, 0.9578], ["O", 0.8329, 0.7696, 0.9781], ["La", 0.1975, 0.3323, 0.1433], ["O", 0.2356, 0.4819, 0.2959], ["La", 0.1872, 0.8645, 0.8128], ["O", 0.4703, 0.3519, 0.2502], ["La", 0.7763, 0.6731, 0.1687], ["O", 0.8144, 0.1129, 0.178], ["O", 0.1168, 0.2441, 0.9906], ["La", 0.6725, 0.9938, 0.2858], ["O", 0.8665, 0.4819, 0.5372], ["O", 0.1691, 0.7213, 0.9662], ["O", 0.1277, 0.5173, 0.8328], ["O", 0.8763, 0.2007, 0.5289], ["La", 0.6539, 0.7736, 0.5376], ["O", 0.8615, 0.3118, 0.3324], ["O", 0.6609, 0.4838, 0.4086], ["O", 0.856, 0.9413, 0.3259], ["La", 0.5271, 0.4365, 0.0814], ["La", 0.4944, 0.8757, 0.7858], ["O", 0.98, 0.734, 0.1599], ["La", 0.8884, 0.8619, 0.789], ["O", 0.3088, 0.3999, 0.9961], ["Ga", 0.4089, 0.83, 0.3394], ["O", 0.1505, 0.067, 0.7773], ["O", 0.7905, 0.7077, 0.4137], ["Ga", 0.2859, 0.1134, 0.7236], ["O", 0.0608, 0.6807, 0.4747], ["O", 0.6166, 0.6246, 0.0743], ["La", 0.8223, 0.3622, 0.7884], ["O", 0.0467, 0.7654, 0.7135], ["O", 0.3721, 0.1726, 0.3952], ["O", 0.8774, 0.5649, 0.793], ["O", 0.3589, 0.1926, 0.8321], ["O", 0.5873, 0.9477, 0.6278], ["O", 0.2194, 0.5268, 0.5663], ["La", 0.9466, 0.8428, 0.4666], ["O", 0.6379, 0.12, 0.4453], ["O", 0.5525, 0.1227, 0.1959], ["O", 0.0366, 0.9213, 0.9416], ["O", 0.6466, 0.4391, 0.8671], ["O", 0.4009, 0.4824, 0.7703], ["La", 0.7434, 0.0822, 0.6197], ["La", 0.6523, 0.3107, 0.3396], ["La", 0.9883, 0.1256, 0.9064], ["La", 0.4596, 0.0337, 0.5114], ["O", 0.5748, 0.6714, 0.6775], ["Ga", 0.9136, 0.3455, 0.475], ["La", 0.8796, 0.3794, 0.1316], ["O", 0.9134, 0.0509, 0.7283], ["Ga", 0.7931, 0.5499, 0.4165], ["O", 0.2433, 0.2238, 0.6214], ["La", 0.0473, 0.1525, 0.6165], ["O", 0.4728, 0.6872, 0.8879], ["O", 0.205, 0.7206, 0.2608], ["Ga", 0.3165, 0.6089, 0.2576], ["La", 0.251, 0.7072, 0.5191], ["O", 0.3624, 0.9878, 0.6832], ["La", 0.9964, 0.616, 0.9622], ["O", 0.811, 0.8715, 0.5994], ["O", 0.0066, 0.2841, 0.769], ["O", 0.6872, 0.3473, 0.1484], ["O", 0.3137, 0.1575, 0.1654], ["O", 0.5452, 0.8763, 0.3923], ["O", 0.3961, 0.6761, 0.374], ["La", 0.5167, 0.3198, 0.7938], ["O", 0.3821, 0.6147, 0.1183], ["O", 0.3786, 0.8811, 0.1971], ["O", 0.8693, 0.5348, 0.2788], ["La", 0.7009, 0.6248, 0.8807], ["La", 0.1925, 0.8464, 0.11], ["Ga", 0.7037, 0.8973, 0.9681], ["O", 0.3177, 0.9082, 0.439], ["La", 0.9463, 0.1258, 0.3227], ["O", 0.0573, 0.0175, 0.458], ["O", 0.6807, 0.8629, 0.1247], ["La", 0.0334, 0.5589, 0.6478]]}, "run_times": ["r²SCAN and HSE06 on the channel's crystal in our DFT code (4 atoms): 11 s on 16 vCPUs (Intel Xeon).", "melt, quench and vibrations of the glass with PET-MAD, 6 runs (100 atoms): 1,781 to 2,441 s each on 4 vCPUs (AMD EPYC).", "r²SCAN relaxation of the glass in our DFT code, 6 runs (100 atoms): 227 to 1,000 s each on 16 vCPUs (AMD EPYC, Intel Xeon).", "levels of the glass in our DFT code, once with HSE06 and twice with dielectric-dependent PBE0, 6 runs (100 atoms): 299 to 609 s each on 16 vCPUs (AMD EPYC).", "melt and quench of the insulator on the channel with PET-MAD, 10 runs (277 atoms): 697 to 1,964 s each on 16 vCPUs (AMD EPYC, Intel Xeon).", "r²SCAN relaxation of the stack in our DFT code, 10 runs (367 atoms): 498 to 1,715 s each on 16 vCPUs (AMD EPYC, Intel Xeon)."]}